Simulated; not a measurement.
{"formula": "Pb3P2S8", "space_group": "P2_13", "property": "refractive index and optical absorption", "method": {"name": "r²SCAN+rVV10 by independent particles, moved to HSE06's gap, without excitons, local fields, phonons or spin–orbit coupling", "program": "dft", "known_error": "In our tests on 54 crystals with direct gaps over 1.2 eV, it missed the refractive index measured below the gap by 3% on average, while Abbe numbers were about a quarter too high, and absorption near the edge was often only half the measured."}, "notes": ["If p, d or f levels of Pb form a band edge, spin–orbit coupling mixes them, which can brighten a weak or forbidden transition, though not one that parity forbids.", "The onsets share the error of HSE06's gap. In our tests on 56 compounds of Tl, Pb or Bi, HSE06 without spin–orbit coupling missed the measured gap by 0.5 eV on average, and was usually too wide.", "Coordinates of k are in the reciprocal axes of the conventional cell.", "The remaining notes are on the crystal's structure and ground state.", "The gap in r²SCAN+rVV10 is typically 20 to 30% too narrow, by our tests.", "With spin–orbit coupling a gap in r²SCAN+rVV10 is usually too narrow, so it needn't be nearer the real one than the gap without."], "caution": "Some of these results are doubtful; see the notes after them.", "structure": {"cell": {"a": 10.931}, "sites": [["Pb", "12b", 0.0071, 0.2753, 0.8878], ["P", "4a", 0.4014, 0.4014, 0.4014], ["P", "4a", 0.6765, 0.6765, 0.6765], ["S", "4a", 0.2936, 0.2936, 0.2936], ["S", "4a", 0.7864, 0.7864, 0.7864], ["S", "12b", 0.0081, 0.745, 0.342], ["S", "12b", 0.0197, 0.701, 0.0377]], "relaxed_in": "r²SCAN+rVV10", "starting_structure": "a calculated one from the Materials Project"}, "values": {"refractive_index_at_long_wavelengths": 2.59, "electronic_permittivity": 6.68, "refractive_index_at_589_nm": 2.77, "abbe_number": 11, "onset_of_direct_absorption_at_1_per_μm_eV": 3.13, "onset_above_band_gap_eV": 0.12, "onset_of_direct_absorption_at_10_per_μm_eV": 3.42, "direct_absorption_at_589_nm_per_μm": 0, "efficiency_of_an_ideal_solar_cell_0.5_μm_thick_by_direct_absorption_percent": 3.3}, "ground_state": {"method": "r²SCAN+rVV10", "program": "dft", "energy_above_hull_meV_per_atom": 0, "magnetic_order": "none"}, "notes_on_the_results": {"notes": ["Every transition is moved up by 0.54 eV, which makes the least direct gap 3.03 eV, as in HSE06. The band gap in HSE06 is 3.00 eV, and without phonons nothing is absorbed between the two.", "The transition across r²SCAN+rVV10's least direct gap, at a point near k = (0.28, 0.06, 0.06), is weak: its Kane energy 2|p|²/m is 0.04 eV, as a mean over polarisations. The first transition at that point whose mean Kane energy is 1 eV or more lies 0.64 eV higher.", "Up to 10 eV, the mean ε₂, smoothed by 0.1 eV, has a peak of 11 at 5.2 eV.", "Sunlight (AM1.5G) offers 1.8 mA/cm² above the band gap of 3.00 eV, of which a film 500 nm thick on a mirror, with no reflection at its front, absorbs 1.3. With only the radiative loss of a perfect absorber with that gap, a film's efficiency would be 3.3%.", "Spin–orbit coupling, which is left out, narrows the least direct gap by 0.44 eV, and may move the onsets by as much. The Abbe number would be lower, with the edge so near to blue light. A solar cell's efficiency could be far from this one.", "The remaining notes are on the crystal's structure and ground state.", "The ground state's band edges weren't searched for again with spin–orbit coupling, so its gap with that may be too wide."]}, "run_times": {"this_property": ["HSE06 single point with band energies (52 atoms, 4 k-points, bands at 5 k-points): 63 s on 32 vCPUs (AMD EPYC).", "r²SCAN+rVV10 single point with independent-particle optics (52 atoms, 3×3×3 k-mesh, 436 bands, k·p interpolation between the k-points): 72 s on 16 vCPUs (AMD EPYC).", "r²SCAN+rVV10 single point with independent-particle optics (52 atoms, 3×3×3 k-mesh, 1 k-point for the optics, 89 empty bands): 66 s on 16 vCPUs (AMD EPYC).", "Together these used 70 vCPU-minutes."]}}